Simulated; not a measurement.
{"formula": "Mg2NF", "space_group": "I4_1/amd", "property": "relaxed structure and formation energy", "method": {"name": "r²SCAN", "program": "dft", "known_error": "On compounds other than oxides and halides in our tests, it missed measured formation enthalpies by 0.06 eV per atom and volumes by 1.6% on average. Its competing phases and elements may have used one too. Put on one zero, their energies agreed within 0.13 meV per atom in nine of ten, but about one magnetic run in fifty ended in another state."}, "notes": ["A learned potential took the relaxation's first steps, and DFT finished it. No distortion of lower symmetry was looked for, except any that an order of spins or orbitals brings, so the crystal may be unstable against one.", "The hull is built from a list of measured and predicted phases of these elements, in the same method. Most of those were relaxed by a learned potential and then loosely by DFT, which in a few left the potential's cell as it was.", "The formation energy is relative to hcp Mg, N₂ molecules and F₂ molecules.", "The gap in r²SCAN is typically 20 to 30% too narrow, by our tests."], "values": {"formation_energy_eV_per_atom": -2.022, "energy_above_hull_meV_per_atom": 4, "cohesive_energy_eV_per_atom": 4.29, "band_gap_eV": 2.91, "gap_is_direct": false, "least_direct_gap_eV": 2.98, "density_g_per_cm3": 3.1, "volume_Å3_per_atom": 10.94, "magnetic_order": "none", "dimensions_of_bonding": 3, "is_polar": false, "nearest_neighbours_Å": {"Mg–F": 2.12, "Mg–N": 2.12}, "neighbours": {"Mg": "3 N (2 at 2.12 and 1 at 2.14 Å) and 2 F at 2.12 Å [MgN₃F₂ square pyramid]", "N": "6 Mg (4 at 2.12 and 2 at 2.14 Å)", "F": "4 Mg at 2.12 Å"}, "shortest_distances_of_other_pairs_Å": {"Mg–Mg": 2.73}, "lowest_mixture_of_other_formulas": [{"formula": "Mg3NF3", "space_group": "Pm-3m", "share_of_atoms": 0.583, "formation_energy_eV_per_atom": -2.814, "structure_is_from": "the Materials Project"}, {"formula": "Mg3N2", "space_group": "Ia-3", "share_of_atoms": 0.417, "formation_energy_eV_per_atom": -0.922, "structure_is_from": "the Materials Project"}], "energy_above_that_mixture_meV_per_atom": 4}, "measured": ["Measured: density 3.07 g/cm³ (tetragonal, X-ray density, powder X-ray diffraction).", "Measured: volume 11.00 Å³/atom (diffraction)."], "structure": {"origin_choice": 2, "cell": {"a": 4.173, "c": 10.054}, "sites": [["Mg", "8e", 0, 0.25, 0.0874], ["N", "4a", 0, 0.75, 0.125], ["F", "4b", 0, 0.25, 0.375]], "relaxed_in": "r²SCAN", "before_relaxation": {"source": "a calculated one from the Materials Project", "space_group": "I4_1/amd", "origin_choice": 2, "cell": {"a": 4.175, "c": 10.061}, "sites": [["Mg", "8e", 0, 0.25, 0.0874], ["N", "4a", 0, 0.75, 0.125], ["F", "4b", 0, 0.25, 0.375]]}}, "notes_on_the_results": {"notes": ["Through its 3 N and 2 F, Mg shares edges with 6 Mg, and corners with 9 Mg (Mg–N/F–Mg 100 to 180°).", "Learned potentials relaxed some other structures of this formula and put them higher, and DFT didn't calculate them. The nearest is in space group R-3m, and is estimated to lie about 95 meV per atom higher.", "The relaxed crystal is itself among the listed phases, one from the Materials Project, and the Materials Project or the COD lists a sample in its space group.", "No moments survive from a start with parallel spins.", "The band gap is indirect, from a point near k = (0.19, 0.19, 0) to Γ. The least direct gap lies at Γ. Here k is in the reciprocal axes of the conventional cell."]}, "run_times": {"relaxation_and_ground_state": ["r²SCAN single point, 2 runs (8 atoms): 6 s (128 k-points, spin-polarised) and 7 s (512 k-points) on 4 vCPUs (AMD EPYC).", "r²SCAN relaxation (8 atoms, 128 k-points, 6 steps): 7 s on 4 vCPUs (AMD EPYC).", "r²SCAN single point with band energies, 2 runs (8 atoms, 128 k-points): 4 s (bands at 11 k-points) and 6 s (bands at 66 k-points) on 4 vCPUs (AMD EPYC).", "Together these used 2.0 vCPU-minutes."]}}